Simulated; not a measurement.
{"formula": "BaTiO3", "space_group": "P4mm", "property": "a dopant's or impurity's charge states, levels and formation energy", "of": {"defect": "interstitial K"}, "series": ["Guests between the atoms in BaTiO3 (P4mm)", "K between the atoms in different crystals"], "results": {"r²SCAN": {"method": {"name": "r²SCAN supercell at one k-point, searched from several starting structures in PBEsol, corrected for its size, and set against HSE06's band edges, with the energies of the states that are stable or nearly so from a larger supercell of 130 atoms", "program": "VASP 6.6.1 for the supercells and the alignment of the band edges, and our DFT code for the host's permittivities, gap in HSE06 and competing phases, with our own scripts for the search, the relaxations and the size correction", "known_error": "As it's run here, against 10 measured levels of interstitials (all in Si or Ge), this method was 0.08 eV off on average, or 7% of the gap (18% at worst), where guessing mid-gap is 27% off. Any that it didn't find in the gap (2) count as at its edge. That passed our mark. The tests of the method as it's run here weren't blind: the calculation, and our rules for which values count, were refined after results on those cases had been seen, though nothing was fitted to them. Formation energies were checked only for 8 interstitial 3d metals in Si, and were 0.43 eV (16%) from measured ones on average, and mostly too low.", "formation_energies": "They are VASP's, all lowered by 0.42 eV, which is our DFT code's difference from it on single points at a charge of +1, each with its own elements. That is because VASP's PAW files here are lighter. The codes' difference can change with the guest's valence and bonds, so at another charge most of that shift may not apply."}, "values": {"host_band_gap_in_HSE06_eV": 3.31, "stable_charges": [1, 0], "transition_levels": [{"charges": "+1/0", "rests_on": "a hydrogen-like model with r²SCAN's band mass", "above_valence_band_eV": 3.31, "below_conduction_band_eV": 0.0, "kind": "shallow donor"}], "formation_energy_with_fermi_level_at_valence_band_top_eV": {"+1": 3.13, "0": 6.43}, "formation_energy_with_fermi_level_in_mid_gap_eV": 4.78, "growth_for_these_energies": {"favours_the_defect": "most", "chemical_potentials_from_elements_at_0_K_eV": {"K": 0.0}, "in_equilibrium_with": ["elemental K"]}}, "bader_charges": {"method": "Bader's partition of r²SCAN's density in our DFT code, on VASP's structures and spins, in units of e. They are usually much smaller than formal charges.", "by_the_cell's_charge": {"+1": {"guest": 0.69, "nearest_neighbours": [{"element": "Ba", "count": 1, "mean_charge": 1.48, "in_the_perfect_crystal": 1.57}, {"element": "O", "count": 4, "mean_charge": -1.29, "in_the_perfect_crystal": -1.3}]}}}, "second_code": {"method": "Our DFT code repeated the stable states in r²SCAN as single points on VASP's structures and spins, with its own PAW files and its own energies of the elements. It then searched each for a lower electronic state, with the spin free and the atoms held. The structures, the band edges, any change in a larger supercell and any hydrogen-like estimate are taken from the first calculation, so those aren't checked.", "formation_energy_from_the_elements_in_mid_gap": {"VASP_eV": 5.2, "dft_eV": 4.78, "difference_as_percent": -8.0}, "search_by_charge": {"+1": "It found no state more than 0.05 eV lower."}}}, "HSE06": {"method": {"name": "HSE06 supercell at one k-point, with the atoms relaxed from where r²SCAN left them after a search in PBEsol, and corrected for its size, with r²SCAN's changes of energy in a larger supercell of 130 atoms", "program": "Our DFT code, after the semilocal runs in VASP 6.6.1, with our own scripts for the search, the relaxations and the size correction", "known_error": "As it's run here, against 9 measured levels of interstitials (all in Si or Ge), this method was 0.13 eV off on average, or 12% of the gap (28% at worst), where guessing mid-gap is 26% off. Any that it didn't find in the gap (2) count as at its edge. That missed our pass mark, since it lacked over a fifth of the levels. It gave no value for 1 more. The tests of the method as it's run here weren't blind: the calculation, and our rules for which values count, were refined after results on those cases had been seen, though nothing was fitted to them."}, "values": {"host_band_gap_eV": 3.35, "stable_charges": [1, 0], "transition_levels": [{"charges": "+1/0", "rests_on": "a hydrogen-like model with r²SCAN's band mass", "above_valence_band_eV": 3.35, "below_conduction_band_eV": 0.0, "kind": "shallow donor"}]}}, "DD-RSH-CAM": {"method": {"name": "DD-RSH-CAM supercell at one k-point, with the atoms relaxed from where r²SCAN left them after a search in PBEsol, and corrected for its size, with r²SCAN's changes of energy in a larger supercell of 130 atoms", "program": "Our DFT code, after the semilocal runs in VASP 6.6.1, with our own scripts for the search, the relaxations and the size correction", "known_error": "As it's run here, against 9 measured levels of interstitials (all in Si or Ge), this method was 0.23 eV off on average, or 20% of the gap (54% at worst), and mostly too high, where guessing mid-gap is 26% off. Any that it didn't find in the gap (2) count as at its edge. That missed our pass mark, since it lacked over a fifth of the levels. It gave no value for 1 more. The tests of the method as it's run here weren't blind: the calculation, and our rules for which values count, were refined after results on those cases had been seen, though nothing was fitted to them."}, "values": {"host_band_gap_eV": 4.31, "stable_charges": [1, 0], "transition_levels": [{"charges": "+1/0", "above_valence_band_eV": 3.69, "below_conduction_band_eV": 0.63}], "capture_of_a_carrier": {"charge_before": 0, "captures": "hole", "zero_phonon_line_eV": 3.69, "relaxation_energy_eV": 1.24, "mean_phonon_energy_meV": 79, "huang_rhys_factor": 15.7, "classical_barrier_to_nonradiative_capture_eV": 1.21, "emission_peak_if_radiative_eV": 2.45, "emission_width_at_300_K_eV": 0.77}}}}, "agreement": "The functionals r²SCAN, HSE06 and DD-RSH-CAM agree that this defect can turn positive (a donor level), and that it is stable at a charge of +1 and 0. A level counts here however deep it is, and needn't dope the crystal. The one level that can be compared is (+1/0): r²SCAN, HSE06 and DD-RSH-CAM put it 100%, 100% and 86% of the way up their gaps, and differ by 14% of the gap. In r²SCAN and HSE06 it is taken as shallow, with a hydrogen-like model's depth. These results aren't independent: the hybrids start from r²SCAN's structures and spins, or from each other's, and try no other charge, and r²SCAN takes HSE06's band edges.", "formation_energy_from_the_elements_in_mid_gap": {"about": "The guest comes from its element at 0 K, and any atom that it replaces returns to its own, so no compound limits their chemical potentials. The Fermi level is in the middle of HSE06's gap, and each method has its own lowest charge there. The elements have r²SCAN's structures and magnetic orders in each method, but for weak moments and moves worth under 0.05 eV, and any change that r²SCAN found in a larger supercell is added in each. Unless it's noted otherwise, the r²SCAN and rev-vdW-DF2 values are VASP's, shifted by our DFT code's difference from it on single points in r²SCAN. The HSE06 value comes from the same code and supercells as its levels, with no dispersion forces. The rev-vdW-DF2 value comes from single points in VASP on r²SCAN's structures and spins, at each charge within 0.5 eV of the lowest in r²SCAN. HSE06's and rev-vdW-DF2's formation energies haven't been checked against measurements. The shift of VASP's values is 0.42 eV downwards.", "r²SCAN": {"program": "VASP, shifted towards our DFT code", "charge": 1, "energy_eV": 4.78}, "HSE06": {"program": "our DFT code", "charge": 1, "energy_eV": 4.81, "by_charge_with_fermi_level_at_valence_band_top_eV": {"+1": 3.14}}, "rev-vdW-DF2": {"program": "VASP, shifted towards our DFT code", "charge": 1, "energy_eV": 4.59}, "agreement": {"on_the_sign": "they agree", "spread_eV": 0.22, "spread_as_percent_of_the_mean_size": 5}}, "explaining_quantities": {"about": "These are for the first supercell, and the charges that came out stable, except those whose energy is only an estimate. Each functional relaxes from the last one's structure, and stops once it's predicted to gain under 8 meV more (16 in r²SCAN, after its first step), so distances may be a few hundredths of an Å off its own minimum, or still the last one's. One k-point can split bonds that should be equal, by as much as 6% for a soft centre in a narrow gap, and so a splitting of that size doesn't show a real distortion. A guest's move off its site may be false too. Orbitals are Kohn–Sham ones at the supercell's one k-point, which misses the band edges, and count from that functional's own valence-band top with no correction for the cell's charge, so they aren't transition levels. The nearest atoms needn't all be bonded.", "host_band_edges_on_r²SCAN's_structure_with_the_mean_potentials_aligned": {"r²SCAN": {"valence_band_top_eV": 0.0, "conduction_band_bottom_eV": 2.18}, "HSE06": {"valence_band_top_eV": -0.72, "conduction_band_bottom_eV": 2.58}}, "r²SCAN": {"moments_and_shares": "within VASP's atomic spheres", "by_charge": {"+1": {"nearest_atoms_Å": {"O": [2.23, 2.26, 2.27, 2.3], "Ba": [2.51]}, "largest_move_of_a_host_atom_Å": 0.89, "the_cell's_moment_μB": 0, "highest_filled_orbital": {"eV": -0.25, "percent_on_the_guest": 2}, "lowest_empty_orbital": {"eV": 2.59, "percent_on_the_guest": 1}}}}, "HSE06": {"moments_and_shares": "Hirshfeld's and Voronoi's, in our DFT code", "by_charge": {"+1": {"nearest_atoms_Å": {"O": [2.24, 2.27, 2.28, 2.32], "Ba": [2.52]}, "largest_move_of_a_host_atom_Å": 0.91, "the_cell's_moment_μB": 0, "highest_filled_orbital": {"eV": -0.3, "percent_on_the_guest": 1}, "lowest_empty_orbital": {"eV": 3.85, "percent_on_the_guest": 1}}}}, "DD-RSH-CAM": {"moments_and_shares": "Hirshfeld's and Voronoi's, in our DFT code", "by_charge": {"+1": {"nearest_atoms_Å": {"O": [2.25, 2.28, 2.29, 2.33], "Ba": [2.5]}, "largest_move_of_a_host_atom_Å": 0.9, "the_cell's_moment_μB": 0, "highest_filled_orbital": {"eV": -0.31, "percent_on_the_guest": 1}, "lowest_empty_orbital": {"eV": 4.86, "percent_on_the_guest": 1}}, "0": {"nearest_atoms_Å": {"O": [2.23, 2.26, 2.3, 2.34], "Ba": [2.53], "Ti": [2.77]}, "largest_move_of_a_host_atom_Å": 0.86, "the_cell's_moment_μB": 1, "moment_on_the_guest_μB": 0.02, "highest_filled_orbital": {"eV": 1.82, "percent_on_the_guest": 1}, "lowest_empty_orbital": {"eV": 4.92, "percent_on_the_guest": 1}}}}}, "structure": {"host": {"relaxed_in": "r²SCAN", "relaxed_by": "our DFT code", "cell": {"a": 3.972, "c": 4.113}, "sites": [["Ba", "1a", 0, 0, 0], ["Ti", "1b", 0.5, 0.5, 0.4818], ["O", "1b", 0.5, 0.5, 0.0394], ["O", "2c", 0.5, 0, 0.5223]], "starting_structure": "a measured one from the Crystallography Open Database"}, "defect_in_r²SCAN": {"supercell_vectors_Å": [[-3.972, -7.944, -4.113], [3.972, -7.944, 4.113], [-7.944, 3.972, 4.113]], "the_16_nearest_atoms_from_the_guest_by_charge_Å": {"+1": [["O", -2.11, -0.03, 0.73], ["O", 0.17, 2.14, 0.71], ["O", 0.18, -2.16, 0.68], ["O", 2.21, 0.01, 0.65], ["Ba", 0.11, -0.04, -2.51], ["Ba", 0.13, 0.03, 2.78], ["Ti", -2.0, -2.0, 0.44], ["Ti", -1.99, 2.02, 0.47], ["Ti", 2.06, 1.98, 0.42], ["O", -1.79, 1.85, -1.36], ["Ti", 2.05, -2.04, 0.42], ["O", -1.79, -1.89, -1.41], ["O", 1.99, 1.9, -1.43], ["O", 2.0, -1.93, -1.42], ["O", -1.85, -2.0, 2.57], ["O", -1.92, 1.99, 2.64]]}}}, "notes": {"on all the methods": ["By its imaginary polar vibration the perfect crystal would distort at 0 K, and these numbers are for the undistorted form.", "Charges from +1 to −1 were calculated, in a supercell of 60 atoms whose images lie 9.8 Å apart. There, at one mean-value k-point, away from Γ, VASP relaxed 35 defect structures with PBEsol, and then, with r²SCAN, the best at each charge that the defect held. A relaxation stops, often at its first step in the second functional, once it is predicted to gain under 4 meV more in the first or 8 meV in the second (16 after its first step), and that gain is counted. One that runs out of steps may have up to 50 meV left. The size correction (after Kumagai and Oba) uses a static permittivity taken as 21 to over 200 by axis. In our DFT code's perturbation theory with r²SCAN a polar vibration is imaginary, at 130i cm⁻¹, so the crystal has no static permittivity of its own, and that vibration is taken as real and very soft. Of the structures in PBEsol, 24 began from random places, at a charge of +1. An earlier best structure at each such charge was also relaxed further in PBEsol, towards a tolerance of 0.2 meV. Where PBEsol left other forms near the best there, the lowest few were relaxed in r²SCAN too. That stage found no clearly lower state that is counted.", "Only its likeliest places and some random ones were calculated, so a lower one may have been missed.", "A guest that takes a host atom's site, and leaves that atom between the others, can count as this defect too, but the search often misses such forms. The values aren't compared with those of the two as separate defects, which may cost less.", "Only the nearest neighbours are listed, so longer bonds may be left out.", "Every value leaves out spin–orbit coupling, which in r²SCAN hardly changes the host's gap.", "The host was relaxed with its symmetry kept. On a coarser k-mesh that both codes took, VASP's gap with the supercell's PAW files differs from our DFT code's in HSE06 by −0.095 eV (−2.9%), and in DD-RSH-CAM by −0.104 eV (−2.4%). The conduction-band bottom is set by our DFT code's gap, so depths below it from VASP's cells would change by as much against VASP's own.", "DD-RSH-CAM's share of exact exchange comes from the electronic permittivity in r²SCAN, and wasn't made self-consistent. Fitted to the screening in the random-phase approximation on r²SCAN's bands, its inverse range is 1.45 Å⁻¹.", "The search can still miss a lower structure. In 91 settled defects of a random sample, twelve further random starting structures at each charge that they held lowered the least energy at some Fermi level by over 0.1 eV in 11, in r²SCAN's first supercell. The median of those falls was 0.4 eV (17% of the gap), and the largest 1.9 eV. Counting unstable charges too, 27 of 424 states fell by over 0.1 eV. This record's search had one more round than was tested there, and how often that still misses a structure wasn't measured.", "To scale any error here, 0.1 eV is 3% of this crystal's gap in HSE06. The tests and other runs of ours that the methods' notes cite mostly used earlier builds of the programs."], "on r²SCAN": ["Aligned by the mean electrostatic potential, HSE06's valence-band top lies 0.73 eV below r²SCAN's, and its conduction-band bottom 0.40 eV above r²SCAN's, whose gap is 2.18 eV with the supercell's settings. Unless it is said below, a deep level stays put while those edges move, so its depth changes by that edge's shift.", "With r²SCAN, VASP also relaxed the states that are stable or nearly so in a larger supercell, of 130 atoms whose images lie 12.6 Å apart, and corrected them likewise. That changed their energies by −0.11 eV at +1. The results include those changes, while the structures are the first cell's. Any other charge takes the change of the nearest one that was repeated. Counting from the valence-band top, the first cell alone gave (+1/0) shallow, under 0.01 eV from the conduction-band bottom by a hydrogen-like model. A still larger cell might move the formation energy by up to as much again, either way.", "The level (+1/0) is shallow: no deeper state of its electron was found by a search that began in PBEsol, and a hydrogen-like model with a calculated band mass of 0.67 free-electron masses binds it by under 0.01 eV.", "At a charge of +1, it has 4 O at 2.23 to 2.30 Å and 1 Ba at 2.51 Å, and one Ba atom has moved 0.9 Å away from it.", "In such a compound of Ti, HSE06's gap may be too wide as well as too narrow, and the levels' depths err with it. The edges' error also passes into the formation energies of charged states, and of those with a shallow or localised carrier.", "The chemical potentials rest on energies at 0 K in r²SCAN, by our DFT code, of the elements, the host and any competing phases, each relaxed within its symmetry and searched for lower magnetic states in small cells. Those phases were picked from lists of known and predicted crystals by earlier calculations and learned potentials' estimates, so one may have been missed. Unmeasured cells that seem to be only the host with a little of the guest weren't counted."], "on HSE06": ["Our DFT code then relaxed the perfect cell and two of the defect's structures in HSE06, on the same lattice. The perfect cell's atoms moved by up to 0.03 Å, which gained 0.16 eV, and the defect's structures were given the same moves beforehand. The valence-band top and the gap of 3.35 eV are HSE06's by our DFT code for the crystal's own cell, whose atoms were relaxed likewise, but on a k-mesh and with its symmetry kept. That widened the gap by 0.04 eV.", "At each structure's end our DFT code searched for a lower electronic state, with the net spin free. The atoms were held in that search, so it can miss a state that is lower only once they have moved. For the states that count it found none more than 0.03 eV lower.", "With r²SCAN, VASP also relaxed the states that are stable or nearly so in a larger supercell, of 130 atoms whose images lie 12.6 Å apart, and corrected them likewise. That changed their energies by −0.11 eV at +1. HSE06 wasn't run in that cell, and its energies at those charges are given the same changes. Any other charge takes the change of the nearest one that was repeated.", "As the Fermi level rises through the gap, the defect's charge goes from +1 to 0. (+1/0) is shallow: no deeper state of its electron was found, and a hydrogen-like model with a calculated band mass of 0.67 free-electron masses binds it by under 0.01 eV. No negative state was found to be stable in the gap.", "Counting from the valence-band top, the study from r²SCAN's energies, in HSE06's gap of 3.31 eV on r²SCAN's structure, has (+1/0) shallow, under 0.01 eV from the conduction-band bottom by a hydrogen-like model.", "At a charge of +1, it has 4 O at 2.24 to 2.32 Å and 1 Ba at 2.52 Å, and one Ba atom has moved 0.9 Å away from it.", "The defect's own relaxation in HSE06 gained 0.07 eV at +1 and 0.28 eV at 0.", "A shallow level's depth isn't the hybrid's own, since the model takes the mass and permittivity that the study in r²SCAN used. In such a compound of Ti, HSE06's gap may be too wide as well as too narrow, and the levels' depths err with it."], "on DD-RSH-CAM": ["Our DFT code then relaxed the perfect cell and two of the defect's structures in DD-RSH-CAM, on the same lattice. The perfect cell's atoms moved by up to 0.04 Å, which gained 0.24 eV, and the defect's structures were given the same moves beforehand. The valence-band top and the gap of 4.31 eV are DD-RSH-CAM's by our DFT code for the crystal's own cell, whose atoms were relaxed likewise, but on a k-mesh and with its symmetry kept. That widened the gap by 0.05 eV. DD-RSH-CAM's share of exact exchange falls from 100% at short range to 18% at long range, which is the inverse of the crystal's electronic permittivity, and is half way between at 0.3 Å. Where a band edge is made of d levels whose shell isn't full, DD-RSH-CAM's gap can be far too wide: by 1 to 3 eV in the monoxides from MnO to NiO (Liu et al., 2020, J. Phys.: Condens. Matter 32, 015502). In our tests it is 0.7 eV too wide in TiO₂, whose shell is empty, and in LiCoO₂, whose cobalt has no moment, it is 6.5 eV where HSE06 gives 4.2.", "At each structure's end our DFT code searched for a lower electronic state, with the net spin free. The atoms were held in that search, so it can miss a state that is lower only once they have moved. For the states that count it found none more than 0.03 eV lower.", "With r²SCAN, VASP also relaxed the states that are stable or nearly so in a larger supercell, of 130 atoms whose images lie 12.6 Å apart, and corrected them likewise. That changed their energies by −0.11 eV at +1. DD-RSH-CAM wasn't run in that cell, and its energies at those charges are given the same changes. Any other charge takes the change of the nearest one that was repeated.", "As the Fermi level rises through the gap, the defect's charge goes from +1 to 0. (+1/0) lies 3.69 eV above the valence-band top and 0.63 eV below the conduction-band bottom. No negative state was found to be stable in the gap.", "Counting from the valence-band top, the study from r²SCAN's energies, in HSE06's gap of 3.3 eV, has (+1/0) shallow, under 0.01 eV from the conduction-band bottom by a hydrogen-like model.", "At a charge of +1, it has 4 O at 2.25 to 2.33 Å and 1 Ba at 2.50 Å, and one Ba atom has moved 0.9 Å away from it. At a charge of 0, with one unpaired electron and 81% of the atoms' spin on one Ti, it has 4 O at 2.23 to 2.34 Å and 1 Ba at 2.53 Å, and one Ba atom has moved 0.9 Å away from it.", "The defect's own relaxation in DD-RSH-CAM gained 0.13 eV at +1 and 0.71 eV at 0.", "At a charge of 0 the defect can capture a hole from the valence-band top, which frees 3.69 eV. The atoms then move, by 2.1 amu^½ Å in mass-weighted distance, and give 1.24 eV to phonons, so the emission peaks at 2.45 eV. Of that relaxation, 0.35 eV is the correction for the cell's size, mostly for the ions' polarisation beyond it. The motion and its forces are only those within the cell. By the forces that set off that motion, the phonons' mean energy is 79 meV, and so the Huang–Rhys factor is 16. That makes the band 0.74 eV wide at half its height in the cold, and 0.77 eV at 300 K. The two states' parabolas cross 1.2 eV up, which is the classical barrier to capture without light. Any error in DD-RSH-CAM's gap passes into these energies. Stiff modes rule the phonons' mean energy, so the Huang–Rhys factor is a lower bound. This hybrid's light, as it's calculated here, wasn't checked against measurement."]}, "run_times": ["HSE06 single point, with a search for lower states, in our DFT code (60 atoms): 219 s on 8 vCPUs (AMD EPYC).", "HSE06 relaxation, with a search for lower states, in our DFT code, 3 runs (60 to 61 atoms): 163 to 1,145 s each on 8 vCPUs (AMD EPYC, Intel Xeon).", "HSE06 band edges of the host in our DFT code (5 atoms): 8 s on 16 vCPUs (AMD EPYC).", "HSE06 relaxation of the host's own cell in our DFT code (5 atoms): 14 s on 8 vCPUs (AMD EPYC).", "HSE06 band edges of the host in our DFT code (5 atoms): 40 s on 8 vCPUs (Intel Xeon).", "DD-RSH-CAM single point, with a search for lower states, in our DFT code, 2 runs (60 to 61 atoms): 241 to 339 s each on 8 vCPUs (AMD EPYC, Intel Xeon).", "DD-RSH-CAM relaxation, with a search for lower states, in our DFT code, 3 runs (60 to 61 atoms): 299 to 4,272 s each on 8 vCPUs (AMD EPYC, Intel Xeon).", "DD-RSH-CAM band edges of the host in our DFT code (5 atoms): 9 s on 16 vCPUs (AMD EPYC).", "DD-RSH-CAM relaxation of the host's own cell in our DFT code (5 atoms): 21 s on 8 vCPUs (AMD EPYC).", "DD-RSH-CAM band edges of the host in our DFT code (5 atoms): 21 s on 8 vCPUs (AMD EPYC).", "HSE06 single point of a reference in our DFT code (1 atoms): 16 s on 8 vCPUs (AMD EPYC).", "r²SCAN single point, with a search for lower states, in our DFT code, 2 runs (60 to 61 atoms): 29 to 135 s each on 8 vCPUs (AMD EPYC, Intel Xeon).", "r²SCAN single point of a reference in our DFT code (1 atoms): 4 s on 8 vCPUs (AMD EPYC)."]}